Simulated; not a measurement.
{"formula": "Tl2TcOF5", "space_group": "Fmm2", "property": "band gap", "method": {"name": "HSE06, without phonons or spin–orbit coupling", "program": "dft", "known_error": "In our one test on a magnet of a 4d or 5d metal HSE06's gap was about 2 eV wider than the measured one, and in 44 magnetic insulators of 3d metals it missed by 0.7 eV on average."}, "notes": ["The least direct gap is taken within one spin.", "Spin–orbit coupling, which is left out, may narrow this gap.", "In our tests on 202 insulators with thallium, it took 0.15 eV off the gap in the median, and up to 1.0.", "HSE06 with spin–orbit coupling isn't set up here for magnets.", "Coordinates of k are in the reciprocal axes of the conventional cell.", "The remaining notes are on the crystal's structure and ground state.", "Without a U, r²SCAN+rVV10 can turn an insulating oxide or halide with moments into a metal.", "r²SCAN+rVV10 can give a metal moments that are too large, or that the real one lacks, and can choose the wrong order."], "caution": "The crystal's structure or ground state is in some doubt; see the notes after the results.", "structure": {"cell": {"a": 7.889, "b": 8.674, "c": 8.886}, "sites": [["Tl", "8b", 0.25, 0.25, 0], ["Tc", "4a", 0, 0, 0.2463], ["O", "4a", 0, 0, 0.0506], ["F", "4a", 0, 0, 0.4739], ["F", "8c", 0, 0.2253, 0.2559], ["F", "8d", 0.2395, 0, 0.272]], "relaxed_in": "r²SCAN+rVV10", "starting_structure": "a calculated one from the Alexandria database"}, "values": {"band_gap_eV": 1.39, "gap_type": "indirect", "valence_top_at": "zone-boundary point k = (1, 0, 0)", "conduction_bottom_at": "Γ", "least_direct_gap_eV": 1.92, "least_direct_gap_at": "zone-boundary point k = (1, 0, 0)", "band_gap_with_spin_orbit_eV": null}, "ground_state": {"method": "r²SCAN+rVV10", "program": "dft", "energy_above_hull_meV_per_atom": 83, "band_gap_eV": 0.0, "band_gap_with_spin_orbit_eV": 0.0, "magnetic_order": "ferromagnetic", "kind_of_order_is_decided_in_this_method": false}, "notes_on_the_results": {"notes": ["Both edges belong to the majority spin.", "The structure was relaxed as a metal's, since r²SCAN+rVV10 leaves it no gap.", "The remaining notes are on the crystal's structure and ground state.", "The crystal's relaxation began in space group I4mm with 9 atoms in the primitive cell, and didn't keep that symmetry.", "The crystal's strongest bonds, judged by their lengths, formed layers before its relaxation, and now form a three-dimensional network.", "The magnetic order is undecided, since the lowest states are too close to rank with confidence."]}, "run_times": {"this_property": ["HSE06 single point with band energies (9 atoms, 5×5×5 k-mesh, bands at 4 k-points, spin-polarised): 1.7 min on 16 vCPUs (Intel Xeon)."]}}